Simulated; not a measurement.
{"material": "amorphous SiO₂/largely crystalline HfO₂ with an oxide layer of Zr, at 10.9×10¹⁴ cations/cm²", "family": "thinner and thicker dipole layers between amorphous silica and largely crystalline hafnia", "design": {"dopant": "Zr", "codopant": null, "share": 50, "cations": 12}, "added_cations_1e14_per_cm2": {"Zr": 10.88}, "method": "Learned potentials made this structure. NEP89 quenched the two films, and PET-MAD relaxed them, and then, with every mass set to 25 u, melted the middle of the stack at 5000 K, held it at 3200 K for 4.5 ps, cooled it to 1400 K in 9 ps and then to 100 K, and relaxed it. r²SCAN at 500 eV (PAW, Γ point, dipole correction) then relaxed it for up to 12 steps, towards 0.12 eV/Å. Atoms tagged 0 stayed where the potentials put them, and those tagged 2 moved as one body. The undoped stacks' and crystalline oxides' values were calculated beforehand in the DFT code, with the same PAW files. A threshold shift is the vacuum step of a blank, which is the same stack with a layer of HfO₂, less this stack's. The blank's layer has as many cations as this one. What HSE06 adds to the blank is taken from a blank with eight. No cell was tested for whether bonds still join the silica to the hafnia.", "check_against_measurements": "At this dose the method failed its check. With La, Al and Y, mean shifts from the blank were 0.37 V off, where predicting no shift gives 0.29, though the three came out in the measured order. From the stack with no layer, which wasn't the check's zero, they were 0.20 V off. The measured values were interpolated or scaled from other doses, and the other elements and quantities are unchecked at this one. No measured shift was compared for Zr.", "limits": "There is no silicon channel, gate metal or fixed charge, and the layer was put at the interface by hand. The potentials have no explicit long-range electrostatics. PET-MAD's energies favour large dipoles more than r²SCAN's do, so it probably exaggerates differences between layers. The slab's free faces can set its gap. The melt's height is fixed by an assumed volume for each oxide, which the added thickness mostly repeats.", "note": "This is one small glass. Its step scatters from glass to glass by 0.6 to 1.2 V, depending on the layer, so only the mean of many is a prediction. A state's shares are as the DFT code divides it among the atoms, and another division would give other shares.", "zero_of_the_shifts": "The blank only adds HfO₂ to HfO₂, which should shift nothing, yet its vacuum step lies 0.41 ± 0.05 V from that of the stack with no layer, for an unknown cause. So the zero of these shifts is unsure by about that much, and those from the blank were mostly more negative than the measured ones. This layer's mean shift is negative from the blank and positive from the stack with no layer, so the calculation doesn't show which way it moves a threshold.", "threshold_shift_of_all_cells_V": {"mean": -0.118, "standard_error": 0.066, "cells": 128, "mean_from_the_stack_with_no_layer": 0.292}, "r2SCAN": {"vacuum_step_hafnia_less_silica_eV": -2.205, "slab_gap_eV": 3.755, "highest_filled_state_shares": {"Si": 0.01, "O": 0.94, "Hf": 0.03, "Zr": 0.02}, "lowest_empty_state_shares": {"Si": 0.0, "O": 0.39, "Hf": 0.61, "Zr": 0.0}, "threshold_shift_V": 0.13, "largest_force_left_eV_per_angstrom": 0.101, "dopants": {"Zr": {"effective_coordination_number": 5.6, "oxygen_bond_angstrom": 2.102, "share_of_its_oxygens_on_Si": 0.36, "share_of_its_oxygens_on_Hf": 0.4}}, "Si_O_Si_bridges": 40, "oxygens_on_one_Si": 15, "O_O_bonds": 0}, "structure_from_the_learned_potentials": {"cell_angstrom": [10.5, 10.5, 30.0], "elements": "Si Si Si O O Si O Si O O O O O Si O Si O Si O O O Si O O Si O O O O O Si Si Si O Si Si O Si O O O O Si O Si O O O O O Si Si O O O Si Si O O O Si O O Si O O O O O O O O Hf O O O Hf O O O O O O O O O O O Hf Hf O O O O Hf O Hf Hf Hf Hf Hf O O O O Hf O Hf O Hf Hf O O O O Hf O O Hf O Hf Hf Hf O O Hf Hf O Hf Hf O O O O Hf O O O O O O O O O O Zr Zr O O Zr Zr O Zr O O O O Zr O Zr O O Zr Zr Zr O O O O O O Zr O O O O O O O Zr", "tags": "100000100111101010100010000011111100110000011010001111111110111101101000122212212212222111111221112121211212122211211122211221112212212111221221111111111111111111111111111111111111", "positions_angstrom": [[5.399, 8.878, 14.262], [4.351, 6.326, 8.602], [2.448, 8.462, 7.753], [2.838, 4.144, 5.913], [7.627, 9.33, 5.055], [5.653, 1.527, 7.502], [5.167, 0.754, 8.794], [7.677, 0.293, 5.749], [6.146, 0.677, 6.183], [10.388, 4.869, 12.777], [10.35, 8.799, 13.898], [2.142, 4.476, 10.263], [6.67, 7.376, 11.629], [7.079, 5.138, 5.855], [7.447, 9.773, 10.778], [1.261, 4.443, 6.162], [3.205, 0.24, 13.416], [0.442, 7.311, 6.103], [5.085, 8.935, 10.068], [1.574, 8.473, 6.369], [0.241, 3.421, 5.361], [9.214, 2.897, 5.678], [8.095, 5.031, 11.558], [8.537, 1.519, 5.019], [8.112, 7.9, 5.685], [5.745, 7.101, 8.443], [7.882, 7.853, 7.306], [10.353, 6.924, 7.554], [10.13, 3.772, 10.228], [9.803, 10.353, 11.728], [0.055, 7.602, 9.037], [8.994, 10.091, 10.348], [8.092, 6.623, 11.259], [0.27, 6.199, 9.825], [7.291, 6.694, 8.295], [4.309, 4.074, 6.591], [5.422, 10.278, 15.104], [9.816, 10.245, 13.333], [3.362, 9.729, 8.101], [4.557, 2.524, 6.904], [8.149, 4.062, 5.294], [8.451, 0.153, 7.167], [8.473, 1.536, 8.036], [9.588, 8.821, 9.524], [4.224, 10.156, 9.438], [7.405, 5.312, 7.447], [1.476, 8.381, 9.034], [3.285, 7.091, 7.667], [7.002, 2.208, 8.105], [9.685, 7.836, 5.251], [6.205, 8.861, 11.224], [9.422, 4.043, 11.677], [8.12, 6.664, 9.63], [2.069, 6.511, 12.059], [8.922, 2.949, 12.744], [0.027, 1.373, 15.503], [4.272, 0.539, 12.295], [9.004, 0.974, 9.479], [3.53, 2.771, 14.645], [4.376, 4.826, 8.026], [3.029, 5.476, 11.25], [4.046, 8.064, 14.492], [3.956, 6.292, 10.165], [0.767, 4.689, 9.424], [0.984, 4.418, 7.782], [3.633, 0.324, 10.804], [5.155, 1.848, 12.544], [9.368, 2.627, 7.276], [0.219, 0.95, 13.945], [7.318, 6.586, 5.121], [1.026, 5.926, 5.525], [5.529, 4.662, 5.666], [0.771, 9.55, 20.76], [3.688, 6.366, 23.159], [6.175, 1.12, 24.918], [3.688, 9.866, 23.161], [7.145, 3.107, 21.087], [6.217, 6.367, 22.961], [0.97, 6.362, 22.982], [4.097, 3.813, 18.551], [6.174, 4.618, 24.915], [3.375, 1.112, 24.979], [4.666, 1.125, 21.29], [8.615, 8.114, 24.981], [0.929, 4.613, 24.938], [6.175, 8.123, 24.911], [8.944, 2.859, 23.167], [2.022, 9.734, 19.141], [5.97, 10.12, 20.797], [3.342, 8.164, 19.162], [2.267, 2.135, 19.537], [10.359, 4.842, 21.287], [10.2, 1.816, 18.389], [6.217, 9.873, 22.957], [2.226, 6.364, 24.562], [10.01, 9.683, 19.174], [1.851, 6.126, 21.044], [9.097, 3.473, 17.786], [10.062, 1.111, 23.462], [8.794, 0.796, 19.466], [7.468, 9.864, 24.546], [0.76, 6.584, 19.456], [0.971, 9.864, 22.981], [3.978, 1.746, 17.162], [2.359, 4.18, 20.982], [2.226, 2.862, 24.561], [5.29, 8.215, 21.398], [10.059, 4.611, 23.464], [8.849, 3.005, 19.97], [7.467, 6.364, 24.548], [2.226, 9.864, 24.562], [8.944, 9.862, 23.165], [9.168, 5.446, 18.545], [0.675, 4.01, 18.558], [6.219, 2.862, 22.959], [0.569, 2.972, 20.355], [9.991, 0.039, 16.281], [7.214, 7.173, 19.653], [7.467, 2.861, 24.548], [3.375, 8.114, 24.978], [4.806, 4.616, 23.442], [5.711, 2.802, 17.582], [5.807, 6.328, 20.836], [0.972, 2.858, 22.979], [3.69, 2.865, 23.163], [9.136, 6.278, 20.296], [3.93, 2.955, 20.385], [2.275, 7.631, 17.497], [4.805, 8.117, 23.44], [4.807, 1.116, 23.442], [2.322, 8.161, 21.041], [0.93, 8.115, 24.939], [8.613, 4.611, 24.979], [10.02, 8.003, 21.336], [10.06, 8.114, 23.464], [5.117, 4.418, 21.364], [10.426, 1.026, 21.119], [5.084, 7.201, 17.172], [0.931, 1.115, 24.939], [8.617, 1.11, 24.98], [7.531, 1.058, 21.159], [8.945, 6.363, 23.169], [3.374, 4.615, 24.977], [6.669, 7.906, 14.546], [7.736, 7.094, 16.829], [9.0, 4.322, 14.367], [8.728, 8.262, 15.347], [8.335, 10.262, 14.1], [10.212, 7.847, 16.819], [0.439, 6.85, 13.182], [6.427, 5.871, 15.908], [9.144, 2.342, 15.582], [6.634, 8.362, 18.01], [9.125, 6.438, 14.497], [1.363, 2.08, 16.056], [7.618, 1.743, 17.753], [3.853, 6.384, 20.043], [2.36, 3.127, 17.575], [9.909, 4.597, 16.257], [3.481, 0.835, 15.345], [5.95, 2.613, 19.619], [1.442, 6.611, 14.964], [4.932, 3.608, 13.7], [0.854, 9.429, 17.42], [7.475, 0.854, 15.702], [6.932, 4.384, 17.251], [5.408, 9.542, 12.572], [2.296, 5.034, 16.888], [7.337, 9.854, 19.348], [3.98, 4.651, 12.282], [4.946, 9.309, 19.061], [3.243, 6.716, 15.784], [7.596, 5.114, 21.037], [6.115, 2.268, 15.599], [9.347, 7.351, 11.896], [2.259, 10.045, 16.192], [7.524, 9.587, 16.657], [7.008, 4.572, 14.388], [4.597, 5.282, 15.212], [0.532, 5.987, 17.398]]}, "structure_after_r2SCAN": {"cell_angstrom": [10.5, 10.5, 30.0], "elements": "Si Si Si O O Si O Si O O O O O Si O Si O Si O O O Si O O Si O O O O O Si Si Si O Si Si O Si O O O O Si O Si O O O O O Si Si O O O Si Si O O O Si O O Si O O O O O O O O Hf O O O Hf O O O O O O O O O O O Hf Hf O O O O Hf O Hf Hf Hf Hf Hf O O O O Hf O Hf O Hf Hf O O O O Hf O O Hf O Hf Hf Hf O O Hf Hf O Hf Hf O O O O Hf O O O O O O O O O O Zr Zr O O Zr Zr O Zr O O O O Zr O Zr O O Zr Zr Zr O O O O O O Zr O O O O O O O Zr", "tags": "100000100111101010100010000011111100110000011010001111111110111101101000122212212212222111111221112121211212122211211122211221112212212111221221111111111111111111111111111111111111", "positions_angstrom": [[5.195, 8.736, 14.139], [4.351, 6.326, 8.602], [2.448, 8.462, 7.753], [2.838, 4.144, 5.913], [7.627, 9.33, 5.055], [5.653, 1.527, 7.502], [5.179, 0.754, 8.8], [7.677, 0.293, 5.749], [6.146, 0.677, 6.183], [10.325, 4.793, 12.686], [10.234, 8.706, 13.853], [2.118, 4.435, 10.24], [6.626, 7.316, 11.572], [7.079, 5.138, 5.855], [7.41, 9.716, 10.735], [1.261, 4.443, 6.162], [3.063, 0.06, 13.298], [0.442, 7.311, 6.103], [5.066, 8.911, 10.006], [1.574, 8.473, 6.369], [0.241, 3.421, 5.361], [9.214, 2.897, 5.678], [8.056, 4.983, 11.531], [8.537, 1.519, 5.019], [8.112, 7.9, 5.685], [5.745, 7.101, 8.443], [7.882, 7.853, 7.306], [10.353, 6.924, 7.554], [10.087, 3.755, 10.119], [9.778, 10.245, 11.651], [0.059, 7.593, 9.028], [8.95, 10.047, 10.284], [8.056, 6.576, 11.228], [0.288, 6.195, 9.823], [7.291, 6.694, 8.295], [4.309, 4.074, 6.591], [5.208, 10.12, 15.012], [9.698, 10.127, 13.241], [3.362, 9.729, 8.101], [4.557, 2.524, 6.904], [8.149, 4.062, 5.294], [8.451, 0.153, 7.167], [8.473, 1.536, 8.036], [9.555, 8.796, 9.454], [4.222, 10.149, 9.402], [7.405, 5.312, 7.447], [1.475, 8.379, 9.035], [3.285, 7.091, 7.667], [7.002, 2.208, 8.105], [9.685, 7.836, 5.251], [6.166, 8.802, 11.165], [9.384, 3.979, 11.563], [8.135, 6.619, 9.612], [2.051, 6.429, 12.067], [8.862, 2.852, 12.581], [-0.212, 1.292, 15.371], [4.164, 0.415, 12.231], [8.979, 0.963, 9.478], [3.28, 2.65, 14.5], [4.376, 4.826, 8.026], [3.012, 5.426, 11.215], [3.854, 7.896, 14.336], [3.93, 6.286, 10.16], [0.758, 4.683, 9.396], [0.984, 4.418, 7.782], [3.557, 0.275, 10.736], [5.064, 1.7, 12.52], [9.368, 2.627, 7.276], [0.063, 0.858, 13.839], [7.318, 6.586, 5.121], [1.026, 5.926, 5.525], [5.529, 4.662, 5.666], [0.41, 9.42, 20.544], [3.283, 6.24, 22.901], [5.77, 0.994, 24.66], [3.283, 9.74, 22.902], [6.834, 2.977, 20.865], [5.813, 6.241, 22.703], [0.566, 6.236, 22.724], [3.856, 3.726, 18.349], [5.77, 4.492, 24.657], [2.971, 0.987, 24.721], [4.302, 0.989, 21.044], [8.21, 7.988, 24.723], [0.525, 4.487, 24.68], [5.77, 7.997, 24.653], [8.54, 2.734, 22.909], [1.731, 9.655, 19.004], [5.648, 10.018, 20.551], [3.054, 8.11, 19.072], [1.961, 2.029, 19.3], [9.998, 4.723, 21.036], [9.909, 1.732, 18.209], [5.812, 9.748, 22.699], [1.822, 6.238, 24.304], [9.711, 9.583, 18.933], [1.504, 5.992, 20.806], [8.811, 3.394, 17.556], [9.658, 0.985, 23.203], [8.483, 0.684, 19.233], [7.063, 9.739, 24.288], [0.44, 6.501, 19.234], [0.567, 9.739, 22.723], [3.741, 1.629, 17.022], [2.02, 4.047, 20.761], [1.822, 2.736, 24.303], [4.879, 8.1, 21.115], [9.655, 4.485, 23.206], [8.52, 2.891, 19.738], [7.063, 6.238, 24.29], [1.822, 9.738, 24.304], [8.539, 9.736, 22.907], [8.89, 5.347, 18.301], [0.397, 3.919, 18.342], [5.815, 2.737, 22.701], [0.24, 2.858, 20.109], [9.756, -0.038, 16.146], [6.883, 7.062, 19.443], [7.063, 2.735, 24.29], [2.97, 7.988, 24.72], [4.401, 4.49, 23.184], [5.458, 2.706, 17.376], [5.453, 6.198, 20.586], [0.567, 2.732, 22.721], [3.286, 2.739, 22.905], [8.784, 6.163, 20.039], [3.614, 2.83, 20.146], [2.082, 7.563, 17.372], [4.4, 7.992, 23.182], [4.402, 0.99, 23.183], [1.952, 8.028, 20.892], [0.526, 7.989, 24.681], [8.209, 4.485, 24.721], [9.62, 7.889, 21.092], [9.656, 7.988, 23.206], [4.761, 4.3, 21.122], [10.069, 0.9, 20.894], [4.886, 7.069, 16.939], [0.526, 0.989, 24.68], [8.212, 0.984, 24.722], [7.206, 0.937, 20.947], [8.54, 6.237, 22.911], [2.969, 4.489, 24.718], [6.471, 7.77, 14.408], [7.523, 7.0, 16.686], [8.808, 4.234, 14.17], [8.538, 8.161, 15.191], [8.18, 10.137, 13.938], [9.991, 7.763, 16.651], [0.378, 6.768, 13.11], [6.258, 5.78, 15.712], [8.89, 2.237, 15.4], [6.371, 8.274, 17.79], [8.911, 6.336, 14.347], [1.104, 2.014, 15.925], [7.325, 1.601, 17.53], [3.493, 6.255, 19.819], [2.101, 3.044, 17.388], [9.701, 4.481, 16.048], [3.276, 0.736, 15.202], [5.652, 2.445, 19.408], [1.22, 6.504, 14.942], [4.787, 3.454, 13.641], [0.635, 9.335, 17.239], [7.231, 0.734, 15.508], [6.746, 4.251, 17.053], [5.304, 9.438, 12.497], [2.089, 4.953, 16.757], [7.057, 9.714, 19.16], [3.965, 4.562, 12.2], [4.66, 9.234, 18.809], [3.084, 6.58, 15.701], [7.236, 4.991, 20.786], [5.845, 2.155, 15.392], [9.311, 7.314, 11.843], [2.014, 9.969, 16.011], [7.321, 9.487, 16.469], [6.812, 4.447, 14.216], [4.419, 5.102, 15.146], [0.296, 5.892, 17.175]]}, "run_times": ["melt and quench of 2 cells with the learned potential PET-MAD, 64 runs (180 atoms): 3,702 to 5,894 s each on 4 vCPUs (AMD EPYC, Intel Xeon).", "r²SCAN relaxation, 128 runs (180 atoms): 91 to 1,520 s each on 16 vCPUs (AMD EPYC, Intel Xeon).", "HSE06 single point, 4 runs (180 atoms): 464 to 622 s each on 16 vCPUs (AMD EPYC)."]}